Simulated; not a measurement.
{"formula": "Pt5GaSi", "space_group": "P4/mmm", "property": "optical response and colour of a metal", "method": {"name": "r²SCAN", "program": "dft", "known_error": "In our tests on 21 metals, its reflectance near 633 nm missed the measured one by 4 percentage points in the median, but by 19 to 28 in copper, TiN and AuAl₂, and in an earlier test by 38 in VN."}, "notes": ["The spectrum is that of independent particles, without local fields or spin–orbit coupling. The free electrons' damping isn't calculated, but taken as 0.1 eV. The transitions between bands are smeared by 0.1 eV, and their lifetimes, which would smooth peaks and dips, are left out.", "A reflectance is a flat surface's at normal incidence, and the colour is that of its mirror reflection in daylight. They and ε are means over polarisations. The film is free-standing and has that mean ε, and the sunlight is AM1.5G. The sphere is far smaller than the wavelength, and a value for a range is a mean over photon energy.", "The lowest plasmon is taken as the first energy at which ε₁ rises through zero with an ε₂ under 2, or under 5 if that zero is sharp. The strongest peak of energy loss can lie far higher. Over 8 eV ε₁ often grazes zero, so the plasmon can be many eV wide, and another zero could have counted. Its energy hasn't been tested against measurement."], "values": {"unscreened_plasma_energy_of_free_electrons_eV": 4.44, "least_unscreened_plasma_energy_over_polarisations_eV": 4.37, "polarisation_of_plasmon_and_onset": "none, as they are those of the mean ε", "lowest_plasmon_eV": 17.17, "interband_onset_eV": null, "reflectance_percent": {"450 nm": 61, "550 nm": 59, "633 nm": 61, "650 nm": 62}, "permittivity_at_633_nm": {"ε1": -3.0, "ε2": 29}, "interband_ε2": {"0.5 eV": 39, "0.75 eV": 23, "1 eV": 20, "1.25 eV": 27, "1.5 eV": 43, "2 eV": 28, "3 eV": 16, "5 eV": 7.4}, "plasmonic_quality_−ε1/ε2_at_633_nm": 0.1, "colour_CIELAB": {"L*": 82, "a*": 1, "b*": -1, "C*": 2}, "sunlight_absorbed_by_an_opaque_piece_percent": 39, "daylight_through_a_10_nm_film_percent": 16, "width_of_hyperbolic_range_eV": 0.0, "absorption_of_a_small_sphere_in_water_um2_per_um3": {"400 to 700 nm": 11, "700 to 1350 nm": 3.3}, "mean_interband_ε2_from_800_to_2500_nm": 28}, "structure": {"cell": {"a": 3.909, "c": 6.958}, "sites": [["Pt", "1a", 0, 0, 0], ["Pt", "4i", 0, 0.5, 0.2887], ["Ga", "1c", 0.5, 0.5, 0], ["Si", "1b", 0, 0, 0.5]], "relaxed_in": "r²SCAN", "starting_structure": "a calculated one from the Alexandria database"}, "ground_state": {"method": "r²SCAN", "program": "dft", "energy_above_hull_meV_per_atom": 30, "magnetic_order": "none"}, "notes_on_the_results": {"notes": ["The free electrons' plasma energy is 4.44 eV (4.5 across c and 4.4 along c). The mean ε₁ first rises through zero at 0.88 eV, but with an ε₂ of 23 that is too damped to count as a plasmon. The lowest zero that is sharp, or has little loss, is the plasmon at 17.17 eV.", "Up to 8 eV, the mean ε₂ of the transitions between bands has a local peak of 44 at 1.6 eV. It is already over 1 at 0.3 eV, the lowest energy that is looked at, so no onset is given. A clear window, in which it stays under 1 just above the plasmon, is looked for only where the plasmon lies under 5 eV.", "At 633 nm, by axis, ε is 0.83 + 27i across c and −11 + 35i along c. Depending on the polarisation, it reflects 58% across c and 68% along c, a contrast of 10 points.", "The absorption of a small sphere of it in water has no strong, clear peak between 0.5 and 5 eV, but rises to 59 μm² per μm³ by 5 eV. The sphere's plasmon needs ε₁ near −3.5 and a small ε₂.", "From 1.91 eV to 2.44 eV, ε₁ is negative for one polarisation and positive for another, and that is the widest of several such stretches. But to count as hyperbolic it has to be larger in size than ε₂ in both, and no such range is 0.05 eV wide. Within that stretch it comes nearest at 2.28 eV, where ε is 2.1 + 26i across c and −7.2 + 26i along c."]}, "run_times": {"this_property": ["r²SCAN single point with independent-particle optics (7 atoms, 576 k-points, 112 bands, k·p interpolation between the k-points): 83 s on 4 vCPUs (AMD EPYC)."]}}